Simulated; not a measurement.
{"formula": "PdCrTe3", "space_group": "R-3", "property": "relaxed structure and formation energy", "method": {"name": "r²SCAN", "program": "dft", "known_error": "On magnetic metals in our tests, it missed measured formation enthalpies by 0.08 eV per atom and volumes by 2% on average. Its competing phases and elements may have used any of our builds. Put on one zero, their energies agreed within 0.13 meV per atom in nine of ten, but about one magnetic run in fifty ended in another state."}, "notes": ["A learned potential took the relaxation's first steps, and DFT finished it. No distortion of lower symmetry was looked for, except any that an order of spins or orbitals brings, so the crystal may be unstable against one.", "The values with spin–orbit coupling rest on a further run, with no atom moved and the spins started along c. All the others leave it out.", "The hull is built from a list of measured and predicted phases of these elements, in the same method. Most of those were relaxed by a learned potential and then loosely by DFT, which in a few left the potential's cell as it was.", "In our tests the cohesive energies of 22 transition metals missed by 0.4 eV per atom on average, and a compound carries its elements' errors in proportion.", "The states at the Fermi level are averaged over about 0.1 eV.", "Our list of phases has no other structure of this formula, so none was compared.", "r²SCAN can give a metal moments that are too large, or that the real one lacks, and can choose the wrong order."], "structure": {"cell": {"a": 7.039, "c": 17.412}, "sites": [["Pd", "6c", 0, 0, 0.1562], ["Cr", "6c", 0, 0, 0.3436], ["Te", "18f", -0.0031, 0.3146, 0.252]], "relaxed_in": "r²SCAN", "before_relaxation": {"source": "a calculated one from the Alexandria database", "space_group": "R-3", "cell": {"a": 7.095, "c": 16.94}, "sites": [["Pd", "6c", 0, 0, 0.1583], ["Cr", "6c", 0, 0, 0.3392], ["Te", "18f", 0.0003, 0.3231, 0.2535]]}}, "values": {"formation_energy_eV_per_atom": -0.313, "energy_above_hull_meV_per_atom": 91, "cohesive_energy_eV_per_atom": 3.19, "band_gap_eV": 0.0, "states_at_fermi_level_per_eV_per_atom": 0.58, "unenhanced_sommerfeld_coefficient_mJ_per_K2_per_mol_of_atoms": 1.37, "density_g_per_cm3": 7.22, "volume_Å3_per_atom": 24.91, "magnetic_order": "antiferromagnetic", "kind_of_order_is_decided_in_this_method": true, "net_moment_μB_per_formula_unit": 0.0, "formation_energy_with_spin_orbit_eV_per_atom": -0.311, "band_gap_with_spin_orbit_eV": 0.0, "states_at_fermi_level_with_spin_orbit_per_eV_per_atom": 0.57, "dimensions_of_bonding": 3, "is_polar": false, "nearest_neighbours_Å": {"Cr–Te": 2.72, "Pd–Te": 2.73}, "neighbours": {"Pd": "6 Te (3 at 2.73 and 3 at 2.78 Å) [PdTe₆ octahedron, angles 84 to 99°]", "Cr": "6 Te (3 at 2.72 and 3 at 2.74 Å) [CrTe₆ octahedron, angles 83 to 101°]", "Te": "2 Cr at 2.72 and 2.74 Å and 2 Pd at 2.73 and 2.78 Å"}, "shortest_distances_of_other_pairs_Å": {"Pd–Cr": 3.26}, "lowest_mixture_of_other_formulas": [{"formula": "Cr2Te3", "space_group": "P-31c", "share_of_atoms": 0.5, "formation_energy_eV_per_atom": -0.459, "structure_is_from": "the Materials Project"}, {"formula": "PdTe2", "space_group": "P-3m1", "share_of_atoms": 0.375, "formation_energy_eV_per_atom": -0.334, "structure_is_from": "the Materials Project"}, {"formula": "Pd3Te2", "space_group": "R32", "share_of_atoms": 0.125, "formation_energy_eV_per_atom": -0.398, "structure_is_from": "OQMD"}], "energy_above_that_mixture_meV_per_atom": 91}, "notes_on_the_results": {"notes": ["Through its 6 Te, Pd shares a face with 1 Cr, edges with 3 Pd, and corners with 9 Cr. Through its 6 Te, Cr shares a face with 1 Pd, edges with 3 Cr, and corners with 9 Pd.", "The formation energy is relative to fcc Pd (ferromagnetic in r²SCAN, unlike the real metal; the moments lower that metal by about 10 meV per Pd atom), antiferromagnetic bcc Cr and trigonal Te."]}, "run_times": {"relaxation_and_ground_state": ["The learned potential PET-OMat, first guess at the structure, which DFT may not use (10 atoms): 9 s on 4 vCPUs (Intel Xeon).", "r²SCAN single point, 3 runs (spin-polarised): from 11 s (10 atoms, 4×4×4 k-mesh, light settings) to 20 s (20 atoms, 32 k-points, light settings) on 4 vCPUs (Intel Xeon), summing to 48 s.", "r²SCAN single point, 17 runs (spin-polarised): from 11 s (10 atoms, 4×4×4 k-mesh, light settings) to 81 s (20 atoms, 108 k-points, light settings) on 16 vCPUs, summing to 9.2 min.", "r²SCAN relaxation, 2 runs (spin-polarised): 10 s (10 atoms, 162 k-points, 6 steps) and 44 s (20 atoms, 81 k-points, 5 steps) on 16 vCPUs.", "r²SCAN single point with band energies (20 atoms, 242 k-points, bands at 98 k-points, spin-polarised): 39 s on 16 vCPUs (AMD EPYC).", "r²SCAN single point with density of states (20 atoms, 32 k-points, 256-point k-mesh for the density of states, spin-polarised): 49 s on 16 vCPUs (Intel Xeon).", "r²SCAN+SOC single point with density of states (20 atoms, 32 k-points, 256-point k-mesh for the density of states): 44 s on 16 vCPUs (AMD EPYC).", "Together these used 3.3 vCPU-hours."]}}